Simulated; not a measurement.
{"formula": "CsTmS2", "space_group": "R-3m", "property": "point defect", "of": {"defect": "Tm vacancy"}, "method": {"name": "r²SCAN+rVV10 supercell at one k-point, searched from several starting structures in PBEsol, corrected for its size, and set against HSE06's band edges", "program": "VASP 6.6.1, with our DFT code for the band edges and the permittivity, and pydefect 0.10.1 for the correction", "known_error": "This sort of defect wasn't checked systematically, but donors' levels deeper than 0.1 eV were 0.4 eV from measured ones on average, and anion vacancies' 0.6 eV, and localised holes were up to 0.8 eV too deep; formation energies were 0.5 eV off for Schottky and Frenkel pairs, nearly all in halides, and a like calculation of neutral oxygen vacancies was 0.8 eV off."}, "notes": ["Charges from +3 to −3 were calculated, in a supercell of 48 atoms whose images lie 11.5 Å apart. There, at one mean-value k-point, away from Γ, VASP relaxed 45 defect structures with PBEsol, and then, with r²SCAN+rVV10, the best at each charge that the defect held. A relaxation stops, often at its first step in the second functional, once it is predicted to gain under 4 meV more in the first or 8 meV in the second, and that gain is counted. One that runs out of steps may have up to 50 meV left. The size correction (after Kumagai and Oba) uses a static permittivity of 8.8 to 12.7 by axis.", "At a charge of −1 or above, the vacancy's holes can bond the anions around it in many ways. So further starting structures brought those anions together, or moved one towards the empty site. The most promising new structures, if any, were also relaxed in r²SCAN+rVV10, and count where it finds them clearly lower. A still lower one isn't ruled out.", "The remaining notes are on the crystal's structure and ground state.", "Tm is calculated as trivalent, with its 4f electrons held in the core, so their moment and levels are left out. Its PAW file is pslibrary's, regenerated with an added f projector that was set by agreement with VASP.", "Tm's empty 4f level may really lie below the conduction band, and narrow the gap.", "The gap in r²SCAN+rVV10 is usually too narrow, unless a real 4f level lies inside it."], "caution": "Some of these results are doubtful; see the notes after them.", "structure": {"cell": {"a": 3.995, "c": 23.999}, "sites": [["Cs", "3a", 0, 0, 0], ["Tm", "3b", 0, 0, 0.5], ["S", "6c", 0, 0, 0.2269]], "relaxed_in": "r²SCAN+rVV10", "starting_structure": "a calculated one from the Materials Project"}, "values": {"host_band_gap_eV": 3.0, "stable_charges": [3, 1, -2, -3], "further_charges_may_be_stable": true, "transition_levels": [{"charges": "+3/+1", "above_valence_band_eV": 0.42, "below_conduction_band_eV": 2.58}, {"charges": "+1/-2", "above_valence_band_eV": null, "below_conduction_band_eV": null}, {"charges": "-2/-3", "above_valence_band_eV": 1.56, "below_conduction_band_eV": 1.45, "kind": "hole localised at the defect"}], "formation_energy_with_fermi_level_at_valence_band_top_eV": {"+3": 1.84, "+2": 2.28, "+1": 2.68, "0": 4.12, "-1": 5.0, "-2": 6.11, "-3": 7.66}, "formation_energy_with_fermi_level_in_mid_gap_eV": 3.11, "growth_for_these_energies": {"favours_the_defect": "most", "chemical_potentials_from_elements_at_0_K_eV": {"Tm": -6.07}, "in_equilibrium_with": ["solid Cs₂S₃ from the Materials Project", "solid Cs₂S₅ from the Materials Project"]}, "opposite_growth": {"chemical_potentials_from_elements_at_0_K_eV": {"Tm": -0.37}, "in_equilibrium_with": ["elemental Cs", "solid TmS from the Materials Project"], "adds_to_formation_energy_eV": 5.7}, "unpaired_electrons_outside_4f_shells": {"+3": 0, "+1": 0, "-2": 1, "-3": 0}, "capture_of_a_carrier": {"charge_before": -2, "captures": "electron", "zero_phonon_line_eV": 1.45, "relaxation_energy_eV": 0.5, "mean_phonon_energy_meV": 21, "huang_rhys_factor": 24.3, "classical_barrier_to_nonradiative_capture_eV": 0.44, "emission_peak_if_radiative_eV": 0.94, "emission_width_at_300_K_eV": 0.39}}, "ground_state": {"method": "r²SCAN+rVV10", "program": "our DFT code", "energy_above_hull_meV_per_atom": 0, "magnetic_order_without_4f_moments": "none"}, "notes_on_the_results": {"notes": ["Aligned by the mean electrostatic potential, HSE06's valence-band top lies 0.37 eV below r²SCAN+rVV10's, and its conduction-band bottom 0.23 eV above r²SCAN+rVV10's, whose gap is 2.40 eV with the supercell's settings. The 4f electrons of Tm are held in the core, so any band edge, level or trapping that they would bring is left out. Unless it is said below, a deep level stays put while those edges move, so its depth changes by that edge's shift.", "The level (+3/+1) takes more than one electron at once, but there the charge +2 lies 0.03 eV higher, so near that a negative U isn't shown. The level (+1/−2) isn't settled, since if the localised hole comes out too deep, it comes out too near the valence band. The crossing (+1/−3) doesn't depend on that, and lies 1.25 eV above the valence-band top. At the level (−2/−3) the hole is localised on a single S (one with 3 Cs and 2 Tm neighbours). Its energy is taken from the orbital that it empties, in the distorted cell with that orbital filled, since r²SCAN would spread it out, and moves with the valence-band top from r²SCAN to HSE06.", "At a charge of −3, its 6 nearest S (at first 2.72 Å away) move about 0.2 Å outwards. At a charge of +1, one S atom nearby moves 2.1 Å, into the empty site, and then has 2 S at 2.12 Å. At a charge of +3, one S atom nearby moves 3.0 Å, into the empty site, and then has 3 S at 2.11 to 2.20 Å. At a charge of −2 the defect has the localised hole. 67% of its orbital is on one S, with 7% on another S nearby. The first S's 2 bonds to Tm, of 2.64 Å, lengthen by 0.12 Å, and its 3 bonds to Cs, of 3.31 to 3.39 Å, lengthen by between 0.07 and 0.13 Å.", "At a charge of −1 it or the atoms near it can rearrange, but the best such structure that was found misses being stable by 0.03 eV where it comes nearest: its 6 nearest S (at first 2.72 Å away) move by up to 0.3 Å outwards and 0.7 Å inwards, and two S have formed a bond of 2.12 Å.", "At a charge of −2 the defect can capture an electron from the conduction-band bottom, which frees 1.45 eV. The atoms then move, by 3.7 amu^½ Å in mass-weighted distance, and give 0.50 eV to phonons, so the emission peaks at 0.94 eV. Of that relaxation, 0.20 eV is the correction for the cell's size, mostly for the ions' polarisation beyond it. The motion and its forces are only those within the cell. By the forces that set off that motion, the phonons' mean energy is 21 meV, and so the Huang–Rhys factor is 24. That makes the band 0.24 eV wide at half its height in the cold, and 0.39 eV at 300 K. The two states' parabolas cross 0.44 eV up, which is the classical barrier to capture without light. Any error in HSE06's gap passes into these energies. Stiff modes rule the phonons' mean energy, so the Huang–Rhys factor is a lower bound. In our tests in GaN, this method's emission peaks were 0.15 to 0.9 eV too low.", "These numbers aren't settled, and are only for information. Counted from the valence-band top, the runs put the level (+1/−2) at 1.14 eV.", "With the Fermi level less than 0.45 eV below the conduction-band bottom its energy is below zero, so it would form until it had pushed the Fermi level back.", "The size correction reaches 1.8 eV, so the energy at a charge of −3 is less sure. At a charge of +3 it has in effect become S on Tm's site beside a vacancy of S. No barrier to that change was calculated, so a plain vacancy may persist, with other levels. Only the nearest neighbours are listed, so longer bonds may be left out. HSE06 often makes so wide a gap too narrow, by a few tenths of an eV or, in the widest, by over 2 eV, so levels may lie further from one edge or both than is given, and one just inside the true gap may be missed. The edges' error also passes into the formation energies of charged states, and of those with a shallow or localised carrier.", "Another form of this crystal is 2 meV per atom lower, so this one may be unstable to a distortion that this supercell can't hold."]}, "run_times": {"this_property": ["Our DFT code, r²SCAN single point, 2 runs (4 atoms): 5 s (100 k-points) and 6 s (392 k-points) on 4 vCPUs (AMD EPYC).", "Our DFT code, r²SCAN single point with band energies, 3 runs (4 atoms): from 6 s (100 k-points, bands at 13 k-points) to 7 s (100 k-points, bands at 60 k-points) on 4 vCPUs (AMD EPYC), summing to 19 s.", "Our DFT code, HSE06 single point with band energies (4 atoms, 100 k-points, bands at 1 k-point): 16 s on 16 vCPUs (AMD EPYC).", "Our DFT code, r²SCAN DFPT Γ-point phonons, permittivity and Born charges with their ground state (4 atoms, 100 k-points, 240-point k-mesh for the field's response in a reduced basis, 1,600-point k-mesh for the sum of the electric susceptibility): 3.3 min on 4 vCPUs (AMD EPYC).", "pydefect, finite-size charge corrections, 53 runs: 2 to 3 s each on 4 vCPUs, summing to 1.9 min.", "Its runs, timed or not, include those on the perfect crystal, and any on an element, but not those behind its hull of competing phases."]}}